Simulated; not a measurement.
{"formula": "HfZr3Rh2", "space_group": "P4mm", "property": "relaxed structure and formation energy", "method": {"name": "r²SCAN", "program": "dft", "known_error": "On alloys and other crystals with few anions or none in our tests, it missed measured formation enthalpies by 0.05 eV per atom and volumes by 1.5% on average. Its competing phases and elements may have used one too. Put on one zero, their energies agreed within 0.13 meV per atom in nine of ten, but about one magnetic run in fifty ended in another state."}, "notes": ["A learned potential took the relaxation's first steps, and DFT finished it. No distortion of lower symmetry was looked for, except any that an order of spins or orbitals brings, so the crystal may be unstable against one.", "The values with spin–orbit coupling rest on a further run, with no atom moved. All the others leave it out.", "The hull is built from a list of measured and predicted phases of these elements, in the same method. Most of those were relaxed by a learned potential and then loosely by DFT, which in a few left the potential's cell as it was.", "In our tests the cohesive energies of 22 transition metals missed by 0.4 eV per atom on average, and a compound carries its elements' errors in proportion.", "The states at the Fermi level are averaged over about 0.1 eV.", "A label such as Zr1 counts that element's sites, in the structure's order.", "The formation energy is relative to hcp Hf, ω-Zr (lower in r²SCAN than its usual form) and fcc Rh.", "Our list of phases has no other structure of this formula, so none was compared."], "values": {"formation_energy_eV_per_atom": -0.605, "energy_above_hull_meV_per_atom": 14, "cohesive_energy_eV_per_atom": 6.32, "band_gap_eV": 0.0, "states_at_fermi_level_per_eV_per_atom": 0.7, "unenhanced_sommerfeld_coefficient_mJ_per_K2_per_mol_of_atoms": 1.65, "density_g_per_cm3": 9.54, "volume_Å3_per_atom": 19.09, "magnetic_order": "none", "formation_energy_with_spin_orbit_eV_per_atom": -0.607, "band_gap_with_spin_orbit_eV": 0.0, "states_at_fermi_level_with_spin_orbit_per_eV_per_atom": 0.7, "dimensions_of_bonding": 3, "is_polar": true, "nearest_neighbours_Å": {"Hf–Rh": 2.82, "Zr–Rh": 2.84}, "neighbours": {"Hf": "4 Rh at 2.82 Å, 5 Zr (4 at 3.07 and 1 at 3.26 Å) and 4 Hf at 3.29 Å", "Zr1": "4 Rh at 2.86 Å, 8 Zr (4 at 3.09 and 4 at 3.29 Å) and 1 Hf at 3.26 Å", "Zr2": "4 Rh at 2.84 Å and 9 Zr (4 at 3.09 and 5 at 3.29 Å)", "Zr3": "4 Rh at 2.86 Å, 4 Hf at 3.07 Å and 5 Zr at 3.29 Å", "Rh1": "8 Zr (4 at 2.84 and 4 at 2.86 Å) and 4 Rh at 3.29 Å", "Rh2": "4 Hf at 2.82 Å, 4 Zr at 2.86 Å and 4 Rh at 3.29 Å"}, "lowest_mixture_of_other_formulas": [{"formula": "HfZrRh2", "space_group": "Cmcm", "share_of_atoms": 0.667, "formation_energy_eV_per_atom": -0.929, "structure_is_from": "OQMD"}, {"formula": "Zr", "share_of_atoms": 0.333}], "energy_above_that_mixture_meV_per_atom": 14}, "structure": {"cell": {"a": 3.288, "c": 10.595}, "sites": [["Hf", "1a", 0, 0, 0], ["Zr", "1a", 0, 0, 0.3073], ["Zr", "1b", 0.5, 0.5, 0.4998], ["Zr", "1b", 0.5, 0.5, 0.8104], ["Rh", "1a", 0, 0, 0.6534], ["Rh", "1b", 0.5, 0.5, 0.1505]], "relaxed_in": "r²SCAN", "before_relaxation": {"source": "a calculated one from the Open Quantum Materials Database", "space_group": "P4mm", "cell": {"a": 3.303, "c": 10.604}, "sites": [["Hf", "1a", 0, 0, 0], ["Zr", "1a", 0, 0, 0.3082], ["Zr", "1b", 0.5, 0.5, 0.4989], ["Zr", "1b", 0.5, 0.5, 0.8114], ["Rh", "1a", 0, 0, 0.6526], ["Rh", "1b", 0.5, 0.5, 0.1505]]}}, "notes_on_the_results": {"notes": ["The relaxed crystal is itself among the listed phases, one from OQMD.", "No lower state came from starting with parallel or opposed spins. The first, coarse run had moments, which died in the relaxation."]}, "run_times": {"relaxation_and_ground_state": ["The learned potential PET-MAD, first guess at the structure, which DFT may not use (6 atoms): 11 s on 4 vCPUs (Intel Xeon).", "r²SCAN single point, 10 runs: from 12 s (6 atoms, 288 k-points, light settings) to 56 s (12 atoms, 144 k-points, spin-polarised, light settings) on 4 vCPUs (AMD EPYC), summing to 5.0 min.", "r²SCAN single point (12 atoms, 144 k-points, spin-polarised, light settings): 24 s on 16 vCPUs (AMD EPYC).", "r²SCAN relaxation, 3 runs (6 atoms): from 11 s to 24 s (both of those: 324 k-points, spin-polarised, 5 steps) on 16 vCPUs (AMD EPYC), summing to 49 s.", "r²SCAN single point with band energies (6 atoms, 392 k-points, bands at 196 k-points): 33 s on 4 vCPUs (AMD EPYC).", "r²SCAN single point with density of states (6 atoms, 243 k-points, 1,944-point k-mesh for the density of states): 21 s on 4 vCPUs (AMD EPYC).", "r²SCAN+SOC single point with density of states (6 atoms, 243 k-points, 1,944-point k-mesh for the density of states): 31 s on 16 vCPUs (AMD EPYC).", "Together these used 52 vCPU-minutes."]}}